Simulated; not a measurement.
{"subject": "Diffusion of one Mn adatom on Ta(110)", "series": ["Adatoms on Ta(110), in which the adatom changes", "Mn adatoms on metals' bcc (110) faces, in which the substrate's metal changes"], "substrate": "The cell has Ta₆₄ and one adatom, in 11.41 × 11.41 Å at 109°, and is 22.5 Å high. It was cut from the bcc crystal (a = 3.294 Å in r²SCAN+rVV10), with close-packed rows along x, and its lowest 32 atoms are held. The clean slab was relaxed in each semilocal method, also from one random shake, which found nothing lower by over 0.02 eV. No other reconstruction was tried, whatever the real face does.", "method": {"r²SCAN+rVV10": "Plane-wave PAW in the DFT code, with a cutoff of 510 eV (the middle of a smooth one), 3 × 3 k-points centred on Γ, Gaussian smearing of 0.15 eV extrapolated to zero, and a dipole correction. Spin is collinear, with a free moment. Each site and saddle is converged to 0.03 eV/Å on DFT's own forces, and each saddle's DFT curvature along its path is negative or nearly zero, unless a doubt says otherwise. Forces had an SCF tolerance of 1e-6 eV an atom, which is looser than the default. Each energy had the default, and the program's search for lower electronic states.", "PBEsol": "Converged in the same way at its own lattice constant (-0.4%), with a cutoff of 420 eV. Its points began at r²SCAN+rVV10's, and it had no search of its own for other sites or paths.", "RPBE": "Converged in the same way at its own lattice constant (+1.4%), with a cutoff of 420 eV. Its points began at r²SCAN+rVV10's, and it had no search of its own for other sites or paths.", "search": "The learned potential PET-OMat-S v1.0.0, corrected to this case's 28 r²SCAN+rVV10 points, proposed the structures. From 6 unlike places it found 1 site and traced 2 paths between sites, and 2 exchanges with one surface atom, of which DFT followed the lowest if it came within about 0.6 eV of the hops. Every energy here is DFT's, but which sites a saddle joins, and the stability of each point in other directions, rest on that corrected potential. An exchange that DFT didn't follow can still end far below the adatom's lowest site.", "left_out": "The energies have no zero-point or thermal part, and no spin–orbit coupling. The cell is neutral, and the surface has no defects but those named."}, "known_errors": ["Against 87 measured barriers on flat faces, mostly of metals, r²SCAN+rVV10's median error is 26% (0.08 eV), more often too high than too low, which misses our mark of 20%. Between cases that share an adatom or a substrate and differ by over 0.1 eV, it has the right order in 169 of 186 pairs, with a mean error of 47% of the mean difference. The measurements have errors too, and those of different laboratories sometimes differ severalfold. On the 67 that all three have, the median errors are 25% in r²SCAN+rVV10, 26% in PBEsol and 19% in RPBE.", "Against 26 measured adsorption energies of metal atoms, nearly all on metals, r²SCAN+rVV10's median error is 26% (0.53 eV; always guessing the measured median gives 15%), and it binds too strongly in 21. That misses our mark of 10%.", "A harder search from other starts, begun on another potential, was made for 24 random cases of this sort. It changed none of 31 barriers by over 0.03 eV, and 2 more had a value in only one of the searches. Rearranged structures are only met by chance, and it met one over 0.1 eV below the usual search's lowest in 1 of those cases. In one its lowest site was 1.6 eV (20%) higher.", "In 15 random cases on flat metals, two more layers with a finer k-mesh and more vacuum changed barriers by a mean of 0.01 eV (2% of their mean size) and at most 0.03 eV, and adsorption energies by a mean of 0.04 eV (1% or less of their mean size) and at most 0.14 eV. In 1 case the larger cell gave no barrier. In one more the two cells' lowest sites were unlike structures, 2.8 eV apart.", "In 11 random cases on flat metals, a wider cell changed barriers by a mean of 0.01 eV (3% of their mean size) and at most 0.07 eV, and adsorption energies by a mean of 0.04 eV (1% of their mean size) and at most 0.11 eV. In one more the two cells' lowest sites were unlike structures, 1.1 eV apart."], "meanings": "An adsorption energy is from the clean slab and the free atom, and is negative where the atom binds. A barrier for hopping is the highest saddle on the lowest route that was found from the adatom's lowest site to a copy of it, less that site's energy. A structure counts as rearranged, and not as a site, if an atom of the slab has left its place, or if the adatom lies over 2 Å below where it would touch the slab from above (by covalent radii).", "energies_eV": {"barrier for hopping, in the easiest direction": {"r²SCAN+rVV10": 0.291, "PBEsol": 0.399, "RPBE": 0.333}, "adsorption energy": {"r²SCAN+rVV10": -3.48, "PBEsol": -3.849, "RPBE": -3.034}}, "agreement_between_methods": ["The barrier for hopping spans 0.108 eV among these 3 methods, or 32% of their mean size.", "The adsorption energy spans 0.815 eV among these 3 methods, or 24% of their mean size.", "They agree on the sign of each energy that more than one of them gives."], "rates_per_second": {"about": "At 25, 100, 250 and 400 °C, for crossing one copy of that saddle from the site that its barrier counts from, by transition-state theory with no tunnelling or recrossing. Every method takes r²SCAN+rVV10's prefactors, which treat the adatom alone, on a held slab, as a quantum harmonic oscillator. The prefactors haven't been checked against measurements, and an error of 0.1 eV in a barrier changes a rate 49-fold at 25 °C and 5.6-fold at 400 °C.", "hopping, in the easiest direction": {"prefactor": "2.6e12, 2.6e12, 2.6e12, 2.6e12 (from vibrations of 2.0, 3.4 and 4.9 THz at the site, and 2.6 and 5.0 THz across the saddle)", "r²SCAN+rVV10": "3.2e7, 3.1e8, 4.1e9, 1.7e10", "PBEsol": "4.7e5, 1.1e7, 3.7e8, 2.7e9", "RPBE": "6.2e6, 8.3e7, 1.6e9, 8.4e9", "fastest_over_slowest": "67, 29, 11, 6.4"}}, "routes_in_r²SCAN+rVV10": {"barrier for hopping, in the easiest direction": "Routes of this height span the whole plane. On the corrected potential one of them has 1 move, of 2.9 Å, and advances by (2.9, 0.0) Å."}, "sites_and_saddles_in_r²SCAN+rVV10": {"lowest site": {"place": "a long bridge (the lattice's own site)", "nearest_neighbours_A": "2 Ta at 2.65, 2 Ta at 3.01", "height_over_the_clean_slab's_outermost_atom_A": 2.0, "most_displaced_atom_of_the_slab": "Ta, by 0.08 Å", "adatom's_Bader_charge_e": -0.01, "adatom's_Hirshfeld_moment_muB": 4.18, "cell's_moment_muB": 2.61, "change_in_the_work_function_eV": -0.45, "atoms_around_the_adatom_A": "Mn 0.00 0.00 0.00; Ta -0.99 -1.41 -2.02; Ta 0.99 1.41 -2.02; Ta -1.87 1.32 -1.96; Ta 1.87 -1.32 -1.96; Ta 0.00 0.00 -4.24"}, "saddle of the hop": {"energy_over_the_lowest_site_eV": 0.291, "place": "a short bridge", "nearest_neighbours_A": "2 Ta at 2.65", "height_over_the_clean_slab's_outermost_atom_A": 2.15, "most_displaced_atom_of_the_slab": "Ta, by 0.10 Å", "adatom's_Bader_charge_e": 0.07, "adatom's_Hirshfeld_moment_muB": 4.46, "cell's_moment_muB": 3.38, "change_in_the_work_function_eV": -0.53, "adatom's_rough_share_of_the_motion_along_the_path": 0.98, "atoms_around_the_adatom_A": "Mn 0.00 0.00 0.00; Ta 1.48 -0.02 -2.20; Ta -1.48 0.02 -2.20; Ta -0.45 -2.62 -2.08; Ta 0.45 2.62 -2.08; Ta -2.39 2.72 -2.12; Ta 2.39 -2.72 -2.12"}}, "clean_surface": {"work_function_eV": {"r²SCAN+rVV10": 4.99, "PBEsol": 4.88, "RPBE": 4.65}, "top_layer's_d_band_centre_from_the_Fermi_level_eV": {"r²SCAN+rVV10": {"Ta": 1.23}}}, "free_atom": {"moment_muB": {"r²SCAN+rVV10": 5.0, "PBEsol": 5.0, "RPBE": 5.0}}, "run_times": ["r²SCAN+rVV10 relaxation of a bulk metal in the DFT code (1 atoms): 12 s on 8 vCPUs (AMD EPYC).", "r²SCAN+rVV10 relaxation of a clean slab (64 atoms): 846 s on 16 vCPUs (AMD EPYC).", "search for sites and paths on the learned potential PET-OMat-S v1.0.0 (65 atoms): 79 s on 8 vCPUs (AMD EPYC).", "r²SCAN+rVV10 single points that steer the search in the DFT code, 3 runs (65 atoms): 536 to 964 s each on 16 vCPUs (AMD EPYC, Intel Xeon 6975P-C).", "search for sites and paths on the learned potential PET-OMat-S v1.0.0, corrected to the DFT points so far, 4 runs (65 atoms): 97 to 206 s each on 8 vCPUs (AMD EPYC).", "r²SCAN+rVV10 points that settle a minimum, and its search for lower states, in the DFT code, 2 runs (65 atoms): 1,604 to 2,849 s each on 16 vCPUs (Intel Xeon, Intel Xeon 6975P-C).", "r²SCAN+rVV10 points that settle a saddle, and its search for lower states, in the DFT code (65 atoms): 8,419 s on 32 vCPUs (AMD EPYC 9755).", "r²SCAN+rVV10 points that settle a saddle, and its search for lower states, in the DFT code (65 atoms): 1,804 s on 16 vCPUs (AMD EPYC).", "r²SCAN+rVV10 single point of a clean slab, with the search for lower states, in the DFT code (64 atoms): 969 s on 16 vCPUs (AMD EPYC).", "r²SCAN+rVV10 states of a free atom in the DFT code (1 atoms): 39 s on 8 vCPUs (AMD EPYC).", "r²SCAN+rVV10 single points for the adatom's vibrations in the DFT code, 2 runs (65 atoms): 2,347 to 2,859 s each on 16 vCPUs (AMD EPYC 9755, Intel Xeon).", "PBEsol relaxation of a bulk metal in the DFT code (1 atoms): 8 s on 8 vCPUs (AMD EPYC).", "PBEsol relaxation of a clean slab, 2 runs (64 atoms): 30 to 420 s each on 16 vCPUs (AMD EPYC).", "PBEsol single point of a clean slab, with the search for lower states, in the DFT code (64 atoms): 391 s on 16 vCPUs (AMD EPYC).", "PBEsol states of a free atom in the DFT code (1 atoms): 10 s on 8 vCPUs (AMD EPYC).", "PBEsol points that settle a saddle, and its search for lower states, in the DFT code (65 atoms): 3,691 s on 16 vCPUs (Intel Xeon).", "PBEsol points that settle a minimum, and its search for lower states, in the DFT code (65 atoms): 1,315 s on 16 vCPUs (Intel Xeon).", "RPBE relaxation of a bulk metal in the DFT code (1 atoms): 9 s on 8 vCPUs (AMD EPYC).", "RPBE relaxation of a clean slab, 2 runs (64 atoms): 38 to 529 s each on 16 vCPUs (AMD EPYC).", "RPBE single point of a clean slab, with the search for lower states, in the DFT code (64 atoms): 413 s on 16 vCPUs (AMD EPYC).", "RPBE states of a free atom in the DFT code (1 atoms): 13 s on 8 vCPUs (AMD EPYC).", "RPBE points that settle a saddle, and its search for lower states, in the DFT code (65 atoms): 3,351 s on 16 vCPUs (Intel Xeon).", "RPBE points that settle a minimum, and its search for lower states, in the DFT code (65 atoms): 1,936 s on 16 vCPUs (AMD EPYC)."]}